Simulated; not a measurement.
{"formula": "SrAgIn2", "space_group": "R-3m", "property": "optical response and colour of a metal", "method": {"name": "r²SCAN", "program": "dft", "known_error": "In our tests on 21 metals, its reflectance near 633 nm missed the measured one by 4 percentage points in the median, but by 19 to 28 in copper, TiN and AuAl₂, and in an earlier test by 38 in VN."}, "notes": ["The spectrum is that of independent particles, without local fields or spin–orbit coupling. The free electrons' damping isn't calculated, but taken as 0.1 eV. The transitions between bands are smeared by 0.1 eV, and their lifetimes, which would smooth peaks and dips, are left out.", "A reflectance is a flat surface's at normal incidence, and the colour is that of its mirror reflection in daylight. They and ε are means over polarisations. The film is free-standing and has that mean ε, and the sunlight is AM1.5G. The sphere is far smaller than the wavelength, and a value for a range is a mean over photon energy. The dip is the lowest clear local minimum from 390 to 750 nm, and its place is only rough.", "r²SCAN puts the filled d bands of Ag too high, so any transitions from them begin too low, in a true metal by some tenths of an eV.", "The lowest plasmon is taken as the first energy at which ε₁ rises through zero with an ε₂ under 2, or under 5 if that zero is sharp. The strongest peak of energy loss can lie far higher. Over 8 eV ε₁ often grazes zero, so the plasmon can be many eV wide, and another zero could have counted. Its energy hasn't been tested against measurement."], "caution": "The crystal's structure or ground state is in some doubt; see the notes after the results.", "values": {"unscreened_plasma_energy_of_free_electrons_eV": 4.55, "least_unscreened_plasma_energy_over_polarisations_eV": 2.59, "polarisation_of_plasmon_and_onset": "across c", "lowest_plasmon_eV": 10.47, "interband_onset_eV": null, "reflectance_percent": {"450 nm": 41, "550 nm": 40, "633 nm": 47, "650 nm": 49}, "permittivity_at_633_nm": {"ε1": -2.6, "ε2": 8.5}, "dip_in_reflectance": {"wavelength_nm": 530, "reflectance_percent": 39}, "interband_ε2": {"0.5 eV": 22, "0.75 eV": 48, "1 eV": 28, "1.25 eV": 20, "1.5 eV": 13, "2 eV": 8.2, "3 eV": 15, "5 eV": 4.5}, "plasmonic_quality_−ε1/ε2_at_633_nm": 0.31, "colour_CIELAB": {"L*": 70, "a*": 6, "b*": -1, "C*": 6}, "sunlight_absorbed_by_an_opaque_piece_percent": 43, "daylight_through_a_10_nm_film_percent": 44, "width_of_hyperbolic_range_eV": 0.0, "absorption_of_a_small_sphere_in_water_um2_per_um3": {"400 to 700 nm": 19, "700 to 1350 nm": 7.6}, "mean_interband_ε2_from_800_to_2500_nm": 27}, "structure": {"cell": {"a": 4.715, "c": 17.846}, "sites": [["Sr", "3a", 0, 0, 0], ["Ag", "3b", 0, 0, 0.5], ["In", "6c", 0, 0, 0.2128]], "relaxed_in": "r²SCAN", "starting_structure": "a calculated one from the Alexandria database"}, "ground_state": {"method": "r²SCAN", "program": "dft", "energy_above_hull_meV_per_atom": 90, "magnetic_order": "none"}, "notes_on_the_results": {"notes": ["The free electrons' plasma energy is 4.55 eV (5.3 across c and 2.6 along c). The plasmon is given for light polarised across c, where the crystal conducts best. That polarisation's ε₁ first rises through zero at 2.34 eV, but with an ε₂ of 10 that is too damped to count as a plasmon. The lowest zero that is sharp, or has little loss, is the plasmon at 10.47 eV.", "Up to 8 eV, the mean ε₂ of the transitions between bands has local peaks of 48 at 0.8 eV and 15 at 3.0 eV. For light polarised across c, the ε₂ of the transitions between bands is already over 1 at 0.3 eV, the lowest energy that is looked at, so no onset is given. A clear window, in which it stays under 1 just above the plasmon, is looked for only where the plasmon lies under 5 eV.", "At 633 nm, by axis, ε is −5.4 + 9.6i across c and 2.9 + 6.5i along c. Depending on the polarisation, it reflects 56% across c and 29% along c, a contrast of 27 points.", "Between 0.5 and 5 eV, a small sphere of it in water absorbs with its most prominent peak at 2.17 eV, where its cross-section for each volume is 21 μm² per μm³ and ε is −2.3 + 9.1i for the polarisation that absorbs most. By 5 eV that cross-section has risen further, to 118. The sphere's plasmon needs ε₁ near −3.5 and a small ε₂.", "From 2.86 eV to 4.04 eV, ε₁ is negative for one polarisation and positive for another, and that is the widest of several such stretches. But to count as hyperbolic it has to be larger in size than ε₂ in both, and no such range is 0.05 eV wide. Within that stretch it comes nearest at 3.11 eV, where ε is −7.5 + 13i across c and 6.6 + 12i along c.", "The remaining notes are on the crystal's structure and ground state.", "Another structure of this formula, one from OQMD in space group Cmcm, lies 67 meV per atom below the crystal."]}, "run_times": {"this_property": ["r²SCAN single point with independent-particle optics (4 atoms, 675 k-points, 65 bands, k·p interpolation between the k-points): 26 s on 4 vCPUs (AMD EPYC)."]}}